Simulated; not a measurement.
{"formula": "La4InN", "space_group": "Cmcm", "property": "electric field gradients and quadrupole couplings", "method": {"name": "r²SCAN", "program": "dft", "known_error": "In our tests on 74 crystals, 83 quadrupole couplings of various elements lay typically 10% from the measured ones, and within 25% four times in five, though small ones can be far off."}, "notes": ["The gradients are for atoms at rest. Vzz is the tensor's principal value of largest size. A coupling is the size of eQVzz/h, for the isotope's tabulated quadrupole moment Q (Stone, IAEA, INDC(NDS)-0833, 2021). A site's number counts its element's sites in the structure's order.", "Spin–orbit coupling is left out, which can move the gradients at and beside In. In our tests it moved some heavy elements' by next to nothing, and Bi's in Bi₂Se₃ by over half.", "At La1, La2, La3 and N, a coarser mesh of k-points may change the gradient by up to a quarter, or by 0.04 × 10²¹ V/m² where it is small."], "structure": {"cell": {"a": 5.153, "b": 18.955, "c": 7.142}, "sites": [["La", "4a", 0, 0, 0], ["La", "4c", 0, 0.4068, 0.25], ["La", "8f", 0, 0.1861, 0.0074], ["In", "4c", 0, 0.6006, 0.25], ["N", "4c", 0, 0.9003, 0.25]], "relaxed_in": "r²SCAN", "starting_structure": "a calculated one from the Alexandria database"}, "values": {"sites": {"La1": {"Vzz_1e21_V_per_m2": -22.2, "asymmetry": 0.07, "isotope": "139La", "quadrupole_coupling_size_MHz": 111, "highest_NQR_line_MHz": 23.7}, "La2": {"Vzz_1e21_V_per_m2": -22.5, "asymmetry": 0.29, "isotope": "139La", "quadrupole_coupling_size_MHz": 112, "highest_NQR_line_MHz": 23.8}, "La3": {"Vzz_1e21_V_per_m2": -15.1, "asymmetry": 0.01, "isotope": "139La", "quadrupole_coupling_size_MHz": 75.4, "highest_NQR_line_MHz": 16.2}, "In": {"Vzz_1e21_V_per_m2": 9.1, "asymmetry": 0.28, "Vzz_axis": "along b (towards a neighbouring La)", "isotope": "115In", "quadrupole_coupling_size_MHz": 170, "highest_NQR_line_MHz": 28.1}, "N": {"Vzz_1e21_V_per_m2": 0.42, "asymmetry": 0.61, "isotope": "14N", "quadrupole_coupling_size_MHz": 0.207, "highest_NQR_line_MHz": 0.187}}}, "ground_state": {"method": "r²SCAN", "program": "dft", "energy_above_hull_meV_per_atom": 93, "magnetic_order": "none"}, "notes_on_the_results": {"notes": ["By Löwdin's projections, In's p orbital along the axis of Vzz holds 0.76 electrons, and the two across it 0.83 each on average. These counts move charge from anions to cations, so they compare only between sites with like neighbours, and to about 0.03 electron. In our tests an imbalance of under 0.2 electron followed the gradient poorly."]}, "run_times": {"this_property": ["r²SCAN single point with electric field gradients, 2 runs (12 atoms): 6 s (288 k-points) and 18 s (560 k-points) on 16 vCPUs.", "r²SCAN single point (12 atoms, 288 k-points): 24 s on 16 vCPUs (Intel Xeon).", "Together these used 13 vCPU-minutes."]}}